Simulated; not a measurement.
{"formula": "Tl3PaU3S8", "space_group": "R-3m", "property": "refractive index and optical absorption", "method": {"name": "r²SCAN+rVV10 by independent particles, moved to HSE06's gap, without excitons, local fields, phonons or spin–orbit coupling", "program": "dft", "known_error": "In our test on PbTe, whose gap spin–orbit coupling nearly closes, this method falsely made it a solar cell of 28% efficiency."}, "notes": ["Spin–orbit coupling, which is left out, splits a partly filled f shell, and may change the gap and this spectrum markedly.", "The onsets share the error of HSE06's gap. We have no test on such magnets, and in our tests on four magnetic dioxides of actinides HSE06 missed the measured gap by 0.3 eV on average.", "The remaining notes are on the crystal's structure and ground state.", "Few compounds of Pa have been made, so a missing competing phase is likelier than usual.", "A partly filled 5f shell has several states in r²SCAN, and a calculation can end in one that is up to 0.1 eV per atom above the lowest, with another gap and another ranking of the magnetic orders.", "The ground state's moments on protactinium and uranium are the spins alone, without the orbital moments that spin–orbit coupling brings. The real moments on protactinium and uranium, and their order, may be quite different, or they may vanish.", "r²SCAN puts the filled 5f levels of protactinium and uranium too high and the empty ones too low, so the real gap may be much wider than r²SCAN's.", "With spin–orbit coupling a gap in r²SCAN+rVV10 is usually too narrow, so it needn't be nearer the real one than the gap without.", "r²SCAN+rVV10 can choose the wrong magnetic order, or give one to a crystal that really has none."], "caution": "Some of these results are doubtful; see the notes after them.", "structure": {"cell": {"a": 8.154, "c": 22.384}, "sites": [["Tl", "9d", 0.5, 0, 0.5], ["Pa", "3a", 0, 0, 0], ["U", "9e", 0.5, 0, 0], ["S", "6c", 0, 0, 0.2656], ["S", "18h", 0.1634, 0.8366, 0.0665]], "relaxed_in": "r²SCAN+rVV10", "starting_structure": "a calculated one from the Alexandria database"}, "values": {"refractive_index_at_long_wavelengths": 3.29, "electronic_permittivity": 10.8, "refractive_index_at_589_nm": 2.05, "refractive_index_at_589_nm_by_polarisation": {"across c": 1.77, "along c": 2.64}, "birefringence_at_long_wavelengths": 0.924, "birefringence_at_589_nm": 0.867, "abbe_number": null, "onset_of_direct_absorption_at_1_per_μm_eV": 0.83, "onset_above_band_gap_eV": 0.2, "onset_of_direct_absorption_at_10_per_μm_eV": 0.94, "direct_absorption_at_589_nm_per_μm": 15, "efficiency_of_an_ideal_solar_cell_0.5_μm_thick_by_direct_absorption_percent": 17.5}, "ground_state": {"method": "r²SCAN+rVV10", "program": "dft", "energy_above_hull_meV_per_atom": 66, "magnetic_order": "ferromagnetic", "kind_of_order_is_decided_in_this_method": false}, "notes_on_the_results": {"notes": ["Spin–orbit coupling takes much of r²SCAN+rVV10's gap, so this spectrum, which lacks it, may be far from the real one.", "Every transition is moved up by 0.52 eV, which makes the least direct gap 0.69 eV, as in HSE06. The band gap in HSE06 is 0.63 eV, and without phonons nothing is absorbed between the two.", "The transition across r²SCAN+rVV10's least direct gap, at Γ, is forbidden or nearly so: its Kane energy 2|p|²/m is under 0.01 eV. No transition at that point up to 3.0 eV higher has a mean Kane energy of 1 eV.", "Some polarisation reaches 1 per μm at 0.82 eV, and at 1.12 eV all of them do, a spread of 0.29 eV. By axis, it is first reached at 0.82 eV across c and 1.12 eV along c.", "Up to 8 eV, the mean ε₂, smoothed by 0.1 eV, has peaks of 11 at 1.1 eV and 9.8 at 5.8 eV.", "Light of 589 nm lies above the direct gap, so the index there is the real part of a complex one, which we haven't tested and which can change fast with the wavelength. The mean index rises by 0.3286 from 656 to 486 nm, for an Abbe number of 3.2, which doesn't count, since the crystal absorbs at or near those wavelengths.", "Sunlight (AM1.5G) offers 61.3 mA/cm² above the band gap of 0.63 eV, of which a film 500 nm thick on a mirror, with no reflection at its front, absorbs 53.6 by direct transitions. With only the radiative loss of a perfect absorber with that gap, a film's efficiency would be 17.5%. That is as uncertain as the absorption near the edge.", "The shift exceeds the gap that it corrects, so the strength of the absorption near the edge is uncertain. Where that absorption is strong, the index is uncertain too, even at long wavelengths. In a magnet one shift for all transitions is crude, and those within an ion's own shell, which colour many such crystals, are missing. With Tl, Pa and uranium, spin–orbit coupling could lower the edge by anything from almost nothing to about 1.2 eV, and no value from this spectrum is corrected for that. If p, d or f levels of Tl, Pa and uranium form a band edge, spin–orbit coupling mixes them, which can brighten a weak or forbidden transition, though not one that parity forbids, and can shrink the spread between polarisations. r²SCAN+rVV10 misplaces the f levels of Pa and uranium, so the transitions from or to them are unreliable.", "The remaining notes are on the crystal's structure and ground state.", "The magnetic order is undecided, since an order that lay near or below parallel spins in rougher runs has no final run on this structure."]}, "run_times": {"this_property": ["HSE06 single point with band energies, 5 runs (15 atoms, 16 k-points, spin-polarised): from 3.9 min (bands at 2 k-points) to 11 min (bands at 4 k-points) on 16 vCPUs (Intel Xeon), summing to 38 min.", "PBEsol+U single point, 6 runs (15 atoms, 9 k-points, spin-polarised): 24 s to 6.2 min each on 4 vCPUs (Intel Xeon), summing to 24 min.", "PBEsol+U search for the lowest filling of the orbitals (15 atoms, 9 k-points, spin-polarised, light settings): 1.7 min on 4 vCPUs (Intel Xeon).", "r²SCAN+rVV10 single point with independent-particle optics, 2 runs (15 atoms, 6×6×6 k-mesh, spin-polarised): 2.1 min (1 k-point for the optics, 68 empty bands) and 25 min (124 empty bands, k·p interpolation between the k-points) on 16 vCPUs (Intel Xeon).", "Together these used 19 vCPU-hours."]}}